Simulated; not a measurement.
{"formula": "Sr2NiMoO6", "space_group": "Fm-3m", "property": "dielectric response", "method": {"name": "r²SCAN+U (U = 2.4 eV on Ni and 2.7 eV on Mo) finite displacements for the vibrations and the Born charges, by forces and Berry phases, and HSE06 perturbation theory for the electronic permittivity, at 0 K, in its magnetic order and averaged over that order's domains", "program": "dft", "known_error": "In our tests of this method on magnetic insulators in which HSE06 gave a value, most of them with a U, the electronic permittivity was typically 5% from the measured one (12 crystals, whose mean errors reached 10%), and the static one typically 7% (15, many measured at room temperature, whose mean errors reached 21%)."}, "notes": ["Perturbation theory here doesn't take r²SCAN with spin, so the electronic permittivity is HSE06's, on the same structure.", "The indices and the reflectance, at normal incidence, hold well below the gap and above the vibrations, and the polarisability is by Clausius and Mossotti's relation.", "Tensors have x along a and y in the plane of a and b, and a Born tensor is that of the atom at its site's listed position, with a row for each direction of the field.", "The listed frequencies are harmonic, at Γ and transverse, with each degenerate set given once, and a negative one is imaginary. Stability away from Γ wasn't calculated.", "The remaining notes are on the crystal's structure and ground state.", "A measured crystal that otherwise matches it is reported with a distortion to a lower symmetry, which the calculated one lacks.", "A real form can lie above another if it is made at high pressure or temperature. DFT can also misrank two forms, as r²SCAN puts rutile above anatase, and hcp Co above bcc.", "In our tests on oxides of divalent Mn or Ni, the gap in r²SCAN with a U was mostly too narrow, by up to 1.8 eV.", "r²SCAN+U can choose the wrong magnetic order, or give one to a crystal that really has none."], "caution": "Some of these results are doubtful; see the notes after them.", "structure": {"cell": {"a": 7.878}, "sites": [["Sr", "8c", 0.25, 0.25, 0.25], ["Ni", "4a", 0, 0, 0], ["Mo", "4b", 0.5, 0.5, 0.5], ["O", "24e", 0.2579, 0, 0]], "relaxed_in": "r²SCAN+U (U = 2.4 eV on Ni and 2.7 eV on Mo)", "starting_structure": "a calculated one from the Materials Project"}, "values": {"static_permittivity": null, "electronic_permittivity": 4.73, "ionic_permittivity": null, "refractive_index": 2.17, "principal_refractive_indices": [2.174, 2.174, 2.174], "birefringence": 0.0, "reflectance_below_the_gap": 0.137, "electronic_polarisability_Å3_per_formula_unit": 16.2, "static_permittivity_tensor": null, "electronic_permittivity_tensor": [[4.73, 0, 0], [0, 4.73, 0], [0, 0, 4.73]], "born_charges_e": [{"site": "Sr", "mean": 2.6}, {"site": "Ni", "mean": 2.5}, {"site": "Mo", "mean": 7.61}, {"site": "O", "mean": -2.55, "tensor": [[-4.24, 0, 0], [0, -1.71, 0], [0, 0, -1.71]]}], "infrared_active_frequencies_cm-1": [119, 269, 339, 631], "permittivity_that_each_adds": null, "other_optical_frequencies_cm-1": [-115, 123, 237, 438, 604, 840], "highest_polar_longitudinal_frequency_cm-1": 789}, "ground_state": {"method": "r²SCAN+U", "program": "dft", "energy_above_hull_meV_per_atom": 6, "magnetic_order": "antiferromagnetic"}, "notes_on_the_results": {"notes": ["The static permittivity is too unsure to count as a result. A vibration at Γ is imaginary, at 115i cm⁻¹, so in r²SCAN+U the crystal would distort, unless zero-point motion or heat holds it. The ions' response holds only at a minimum. Moving the atoms along the vibration at 115i cm⁻¹ would lower the space group to I4/m, R-3 or C2/m, or further, depending on how its components are combined. As calculated, the static permittivity would be 25.5.", "The lowest optical vibration's kinetic energy is 100% O, and the highest one's 100% O.", "The structure's symmetry forbids piezoelectricity.", "For comparison, the crystal was relaxed again and calculated wholly in PBEsol, with a U of 4.38 eV on Mo and 6.2 eV on Ni. Its volume there is 0.9% smaller. Its gap on the k-mesh is then 2.47 eV. That gives a mean electronic permittivity of 5.36 and no firm static one, with the lowest vibration at 132i cm⁻¹. That relaxation, and any run in PBEsol with phonons or Berry phases, count in this record's times, but not in its values.", "The remaining notes are on the crystal's structure and ground state.", "The crystal lies 6 meV per atom above another structure of this formula, a measured one (COD 4031530) in space group I4/m."]}, "run_times": {"this_property": ["r²SCAN+U finite-difference Γ-point phonons with their ground state (20 atoms, 64 k-points, spin-polarised): 9.3 min on 16 vCPUs (AMD EPYC).", "r²SCAN+U single point with Berry-phase polarisation, 9 runs (20 atoms, 6×6×6 k-mesh, spin-polarised): 78 s to 4.1 min each on 16 vCPUs, summing to 22 min.", "HSE06 single point (20 atoms, 25 k-points, spin-polarised): 34 s on 16 vCPUs (AMD EPYC).", "HSE06 DFPT permittivity and Born charges with their ground state (20 atoms, 25 k-points, spin-polarised): 5.2 min on 32 vCPUs (AMD EPYC).", "PBEsol+U single point, 2 runs (20 atoms, spin-polarised): 11 s (32 k-points) and 20 s (196 k-points) on 4 vCPUs (AMD EPYC).", "PBEsol+U relaxation (20 atoms, 32 k-points, spin-polarised, 5 steps): 20 s on 4 vCPUs (AMD EPYC).", "PBEsol+U single point with band energies, 2 runs (20 atoms, 196 k-points, spin-polarised): 13 s (bands at 8 k-points) and 17 s (bands at 36 k-points) on 16 vCPUs (AMD EPYC).", "PBEsol+U DFPT Γ-point phonons, permittivity and Born charges with their ground state (20 atoms, 64 k-points, 128-point k-mesh for the field's response in a reduced basis, spin-polarised): 7.5 min on 16 vCPUs (AMD EPYC).", "Together these used 13 vCPU-hours."]}}